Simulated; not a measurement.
{"formula": "Fe12SiB5", "space_group": "Immm", "property": "plasma frequency and Fermi velocity", "method": {"name": "r²SCAN", "program": "The DFT code and BoltzTraP2 26.3.1", "known_error": "In our tests on 28 metals, its plasma frequencies missed the measured ones by 13% in the median and were mostly too high, most of all in the magnets Fe and FeSn, at 1.7 and 2.6 times the measured."}, "notes": ["BoltzTraP2 interpolated the bands from 1331 irreducible k-points. The sums over the Fermi surface are at 300 K, without spin–orbit coupling. The plasma frequency is Drude's, unscreened. All electrons are taken to have one mean free path λ, which isn't calculated. Correlations that make electrons heavier are left out.", "These are the figures of the magnetic order that is given, and can change much with that order.", "The remaining notes are on the crystal's structure and ground state.", "r²SCAN puts the magnetic metals Cr, Fe and Co too low in energy beside many of their compounds, so one that has been made can seem unstable, most of all where that element is among its competing phases.", "r²SCAN can give a metal moments that are too large, or that the real one lacks, and can choose the wrong order."], "values": {"plasma_frequency_eV": 3.32, "rms_fermi_velocity_1e5_m_per_s": 2.58, "resistivity_times_mean_free_path_1e-16_ohm_m2": 14.2, "lowest_plasma_frequency_eV": 3.04, "highest_plasma_frequency_eV": 3.49, "resistivity_times_mean_free_path_along_best_axis_1e-16_ohm_m2": 12.5, "resistivity_times_mean_free_path_along_worst_axis_1e-16_ohm_m2": 17.6, "spin_polarisation_of_current_percent": 51}, "structure": {"cell": {"a": 6.544, "b": 6.84, "c": 7.772}, "sites": [["Fe", "8l", 0, 0.2047, 0.2579], ["Fe", "8m", 0.3009, 0, 0.1748], ["Fe", "8n", 0.2245, 0.316, 0], ["Si", "2a", 0, 0, 0], ["B", "2c", 0.5, 0.5, 0], ["B", "4h", 0, 0.362, 0.5], ["B", "4j", 0.5, 0, 0.3832]], "relaxed_in": "r²SCAN", "starting_structure": "a calculated one from the Alexandria database"}, "ground_state": {"method": "r²SCAN", "program": "dft", "energy_above_hull_meV_per_atom": 102, "magnetic_order": "ferromagnetic"}, "notes_on_the_results": {"notes": ["The plasma frequency is 3.49 eV along b, 3.41 along c and 3.04 along a, with a root mean square of 3.32.", "The resistivity times λ is 12.5 × 10⁻¹⁶ Ω m² along b, 13.4 along c and 17.6 along a, with a harmonic mean of 14.2.", "The mean plasma frequency is 2.88 eV for the majority spin and 1.65 eV for the minority spin, which add in squares. In these sums the two spins have 0.17 and 0.44 states per eV and atom, with root-mean-square velocities of 4.29 and 1.50 × 10⁵ m/s. With one relaxation time, the current's spin polarisation is 51%, in favour of the majority spin."]}, "run_times": {"this_property": ["r²SCAN single point with band energies, 15 runs (18 atoms, 8×8×8 k-mesh, spin-polarised): from 30 s (bands at 77 k-points) to 81 s (bands at 216 k-points) on 16 vCPUs (AMD EPYC), summing to 13 min.", "BoltzTraP2, band interpolation and Boltzmann transport, 4 runs (18 atoms): from 10 s (15 bands, 77 irreducible k-points) to 22 s (16 bands, 1,331 irreducible k-points) on 4 vCPUs (Intel Xeon), summing to 54 s.", "Together these used 3.5 vCPU-hours."]}}